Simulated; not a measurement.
{"formula": "Yb2CdS4", "space_group": "Fd-3m", "property": "a calculation that gave no result", "of": "relaxed structure and ground state", "method": {"name": "r²SCAN+rVV10", "program": "dft", "in_general": "The crystal is relaxed with density functional theory in a plane-wave PAW code, using r²SCAN+rVV10, with spin. That is r²SCAN, a meta-GGA functional, with the nonlocal rVV10 term for dispersion forces. DFT starts from a learned potential's guess (PET-MAD or PET-OMat) where that lies near the starting structure, and from the starting structure too where the guess goes far. A few collinear magnetic orders are tried wherever a moment survives, and the relaxation keeps the starting symmetry unless such an order lowers it. All this is at 0 K, for perfectly ordered crystals, without zero-point energy, spin–orbit coupling or a Hubbard U."}, "notes": ["Its times may leave out other runs that it had begun."], "structure": {"relaxed_in": null, "starting_structure": "a calculated one from the Materials Project", "before_relaxation": {"space_group": "Fd-3m", "origin_choice": 2, "cell": {"a": 11.348}, "sites": [["Yb", "16c", 0, 0, 0], ["Cd", "8b", 0.375, 0.375, 0.375], ["S", "32e", 0.2451, 0.2451, 0.2451]]}}, "notes_on_the_results": {"notes": ["The electrons settled in another state when the bands were calculated."]}, "run_times": {"this_calculation": ["r²SCAN+rVV10 single point, 9 runs (14 atoms): from 13 s (5×5×5 k-mesh, light settings) to 5.4 min (4×4×4 k-mesh, spin-polarised, light settings) on 4 vCPUs (AMD EPYC), summing to 12 min.", "r²SCAN+rVV10 single point, 12 runs (spin-polarised): from 42 s to 7.3 min (both of those: 14 atoms, 7×7×7 k-mesh) on 16 vCPUs, summing to 20 min.", "r²SCAN+rVV10 relaxation, 5 runs (14 atoms, 5×5×5 k-mesh, spin-polarised): from 85 s (4 steps) to 13 min (6 steps) on 16 vCPUs, summing to 30 min.", "r²SCAN+rVV10 relaxation (14 atoms, 300 k-points, spin-polarised, 6 steps): 8.3 min on 32 vCPUs (AMD EPYC).", "r²SCAN+rVV10 single point with band energies, 4 runs (14 atoms, 7×7×7 k-mesh, bands at 153 k-points, spin-polarised): 2.4 to 11 min each on 16 vCPUs, summing to 22 min.", "r²SCAN+rVV10 single point with band energies (14 atoms, 7×7×7 k-mesh, bands at 153 k-points, spin-polarised): 2.9 min on 32 vCPUs (AMD EPYC).", "Together these used 26 vCPU-hours."]}}